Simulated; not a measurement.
{"step": "Mo(HF)NF4* → MoNF4* + HF*", "face": "β-Mo₂N(001)", "about": "Part of a network of reactions for the thermal atomic layer deposition of Mo2N on itself. The slab was cut from the crystal at rev-vdW-DF2's lattice (a = 4.244, c = 7.987 Å), and is 10.3 Å thick, with its lowest 67% of atoms held and Mo and N outermost. In rev-vdW-DF2 it had the lowest surface energy of 12 endings with the film's own formula, of 8 low-index faces that aren't polar, each in its smallest cell. In rev-vdW-DF2's tests of this slab with Cl, CO and an adatom, a finer k-mesh than the energies' moved an energy of adsorption by up to 0.03 eV (1.3%), a wider cell (where the site was the same) by 0.01 eV (0.4%), and more held layers by 0.01 eV (0.6%), where the percentages are of those energies' mean size. In rev-vdW-DF2 3.5% of the bulk crystal's phonon modes are imaginary, down to 125i cm⁻¹, so it may distort, though this slab didn't. By that functional's static energies this ending would take up more N wherever the film is stable, so a lone fragment here binds to a face that would probably be partly covered. Vibrations are taken on a rigid slab, so by the reduced mass the stretch of a bond to one of its N, other than H's, can be a quarter or more too low. The film is taken to be this form of the crystal, though it may grow in another, or be amorphous.", "method": "Plane-wave PAW DFT in our DFT code. rev-vdW-DF2 made the structures and vibrations, from starts that learned potentials proposed, and r²SCAN+rVV10, optB88-vdW and RPBE are single points on those structures. optB88-vdW is close kin to rev-vdW-DF2, so their agreement shows little, and RPBE has no dispersion, so it binds large fragments too weakly. A star marks what is adsorbed. Each fragment is alone in its cell on a clean face, where a film that grows is crowded and rough. Energies are electronic, with no zero-point energy unless they say so. The slab is Mo72N36, with its lowest 72 atoms held, in a cell of 1.08 nm² by 27.5 Å, with a dipole correction. Its k-mesh is 2×2 shifted for structures and 3×3 shifted for energies, which are extrapolated from a Gaussian smearing of 0.2 eV. Each energy had a search for lower electronic states. rev-vdW-DF2's also tested for a magnet, and the other methods have spin only where it found one. Wavenumbers are with the slab held still, so by the reduced mass the stretch of a bond to one of its atoms is too low, by up to about half where that atom is much the lighter. Reactants and products are each at their lowest found, and apart, from runs that aren't among those timed here. Atoms count as bonded within 1.22 times the sum of their covalent radii plus 0.1 Å, and hollows of different stacking aren't told apart.", "search": "The learned potential PET-MAD began 18 scans and 40 guesses with the bonds half made, and refined the lowest, which it also tried at 24 other places. Another learned potential climbed from 32 copies of the lowest tops. DFT tried 5 of the lowest paths, and a lower one may exist. Moves between sites and conformers are taken to be faster than the step. One calculator jumped between all these structures, which is the likely cause of any warning on its trajectory's energy.", "known_errors": ["Against 15 barriers of small molecules on Ru, Rh, Ir and NiAl, derived from measurements (three are those of functionals that match molecular beams, one of them RPBE), the mean absolute error was 0.41 eV (46% of the mean size) in rev-vdW-DF2, 0.50 (55%) in r²SCAN+rVV10, 0.35 (39%) in optB88-vdW and 0.16 (18%) in RPBE. On average rev-vdW-DF2 put the 7 from the gas 0.56 eV (77%) too low, the 5 splittings on the surface 0.29 eV (31%) too low and the 3 recombinations 0.28 eV (22%) too high. In rev-vdW-DF2, 29 differences between them of over 0.2 eV (0.87 on average) were 58% off, and 86% had the right sign. So rev-vdW-DF2 missed our pass mark (0.2 eV and 25%, with differences under 50% off and 85% right in sign). RPBE met it. Trends between faces are barely tested. No measured case had a halogen, a precursor or a large ligand, or was on Mo or a silicide.", "In all 26 whole reactions that were checked against tabulated enthalpies (of metal halides, carbonyls and RuO₄), all four methods put the way from the gaseous precursor to the film too far uphill, by a mean 1.6 to 1.9 eV a molecule (47% to 57% of the mean size). Their spread doesn't show this error, and how it's shared among the steps is unknown.", "A random 162 steps were searched again on PET-MAD alone, about three times as hard and from another seed. In rev-vdW-DF2 its top was over 0.1 eV lower (about 14% of a typical barrier) in 24, and that much higher in 11. Only 10 of the lower ones were converged saddles that lead to the products, and those were at most 0.5 eV lower.", "As a test of the program alone, VASP made r²SCAN+rVV10 single points on the same structures for 1099 steps of smaller fragments without spin. Its barriers differed from our DFT code's by a mean 0.004 eV (0.6% of their mean size), and by at most 0.03."], "outcome": "The top is a saddle that was converged on DFT's forces, with a negative curvature along its mode. DFT relaxations from its two sides gave the structures before and after it. Those could stop at 0.05 eV/Å, so either may be a shelf and no true minimum.", "top_above_the_reactants_eV": {"rev-vdW-DF2": 0.26, "r²SCAN+rVV10": 0.37, "optB88-vdW": 0.27, "RPBE": 0.03, "range": "0.34 eV, 146% of their mean size (0.11 eV without RPBE)"}, "reaction_energy_eV": {"rev-vdW-DF2": -1.27, "r²SCAN+rVV10": -1.09, "optB88-vdW": -1.24, "RPBE": -1.69, "range": "0.60 eV, 45% of their mean size (0.18 eV without RPBE)", "signs": "agree"}, "rates": {"about": "By transition-state theory, at kT/h over the highest in free energy of the top and the two sides, with no tunnelling, diffusion or count of equivalent paths. Where two fragments meet, a constant is per site, and is to be multiplied by both coverages. The adsorbate's atoms vibrate harmonically on a rigid slab, with imaginary modes and those under 50 cm⁻¹ raised to that, which understates the entropy of what is loosely bound.", "°C": [200, 300, 400], "forward": {"rev-vdW-DF2_zero_point_change_to_the_top_eV": -0.01, "rev-vdW-DF2_prefactor_over_the_top_at_300_°C_per_s": "1.9e+13", "log10_rate_constant_per_s": {"rev-vdW-DF2": [10.6, 11.1, 11.4], "r²SCAN+rVV10": [9.4, 10.1, 10.6], "optB88-vdW": [10.5, 11.0, 11.4], "RPBE": [13.0, 13.1, 13.1], "range": [3.6, 3.0, 2.5], "range_without_RPBE": [1.2, 1.0, 0.8]}}, "backward": {"rev-vdW-DF2_zero_point_change_to_the_top_eV": 0.04, "rev-vdW-DF2_prefactor_over_the_top_at_300_°C_per_s": "6.0e+12", "log10_rate_constant_per_s": {"rev-vdW-DF2": [-4.0, -1.1, 1.0], "r²SCAN+rVV10": [-3.2, -0.4, 1.6], "optB88-vdW": [-3.7, -0.8, 1.2], "RPBE": [-6.1, -2.8, -0.4], "range": [2.9, 2.4, 2.0], "range_without_RPBE": [0.8, 0.7, 0.6]}}}, "in_rev-vdW-DF2": {"apart": {"Mo(HF)NF4*": "Mo to 4 Mo; F to 1 Mo (×4); N to 5 Mo", "MoNF4*": "Mo to 4 Mo; F to 1 Mo (×3); N to 1 Mo", "HF*": "F to 1 Mo"}, "along_the_path": {"before": {"eV_against_the_top_on_the_structures_mesh": -0.25, "parting_Mo1–F2_Å": 2.36, "bonded": "Mo to 4 Mo; F to 1 Mo (×4); N to 5 Mo"}, "top": {"eV_against_the_top_on_the_structures_mesh": 0.0, "parting_Mo1–F2_Å": 3.12, "bonded": "Mo to 4 Mo; F to 1 Mo (×3); N to 4 Mo"}, "after": {"eV_against_the_top_on_the_structures_mesh": -0.37, "parting_Mo1–F2_Å": 4.59, "bonded": "Mo to 4 Mo; F to 1 Mo (×4); N to 4 Mo"}}, "at_the_top": {"bonds_to_the_slab_Å": {"Mo1–Mo(s)": [2.6, 2.85, 3.2, 3.3], "F4–Mo(s)": [2.16], "F6–Mo(s)": [2.1], "F7–Mo(s)": [2.12], "N8–Mo(s)": [2.01, 2.08, 2.1, 2.13]}, "own_bonds_Å": {"F2–H3": 0.94, "Mo1–F4": 2.15, "Mo1–F5": 1.88, "Mo1–F6": 2.1, "Mo1–F7": 2.04, "Mo1–N8": 2.06}, "bader_charge_e": -2.22, "bader_charges_e": {"Mo1": 1.77, "F2": -0.72, "H3": 0.71, "F4": -0.71, "F5": -0.61, "F6": -0.68, "F7": -0.67, "N8": -1.31}, "work_function_eV": {"clean": 4.15, "with_it": 5.37}, "d_band_centre_of_the_bonded_atoms_when_clean_eV": -0.33, "moment_of_the_cell_μB": 0.71, "largest_move_of_a_slab_atom_Å": 0.45, "wavenumbers_cm-1": "27i 50 78 91 114 117 143 178 185 203 212 298 318 330 359 390 458 469 530 585 610 616 628 3686", "structure_Å": "Mo1 0.00 0.00 1.80; F2 -1.85 0.26 4.30; H3 -2.05 0.87 3.61; F4 -1.62 1.41 1.98; F5 1.02 0.98 3.04; F6 -1.54 -1.42 1.81; F7 1.29 -1.57 1.91; N8 -0.74 0.19 -0.12; Mo(s) 1.08 1.25 -0.22; Mo(s) -1.80 -1.65 -0.27; Mo(s) -2.15 1.62 -0.11; Mo(s) 1.22 -1.61 -0.21; Mo(s) -0.27 -0.23 -2.10"}}, "doubts": ["Some of these results are doubtful; see the notes after them."], "notes_on_the_results": {"doubts": ["Mo(HF)NF4* has a moment in r²SCAN+rVV10 that differs from rev-vdW-DF2's by over 2 μB, so that energy may include the slab's own magnetism.", "The top has a moment in r²SCAN+rVV10 that differs from rev-vdW-DF2's by over 2 μB, so that energy may include the slab's own magnetism."]}, "run_times": ["a search for a fragment's poses with the learned potential PET-MAD (116 atoms): 1,822 s on 16 vCPUs (Intel Xeon).", "a search for a step's saddles with the learned potential PET-MAD (116 atoms): 2,129 s on 16 vCPUs (Intel Xeon).", "rev-vdW-DF2 search for a saddle and its ends in our DFT code, with the learned potential PET-MAD choosing the steps, 2 runs (116 atoms): 2,549 to 2,866 s each on 16 vCPUs (Intel Xeon).", "rev-vdW-DF2 relaxation of a slab in our DFT code (108 atoms): 56 s on 16 vCPUs (AMD EPYC).", "rev-vdW-DF2 single point on a slab in our DFT code, with a search for lower electronic states, 2 runs (108 atoms): 31 to 1,487 s each on 16 vCPUs (AMD EPYC, Intel Xeon).", "r²SCAN+rVV10 single point on a slab in our DFT code, with a search for lower electronic states (108 atoms): 227 s on 16 vCPUs (AMD EPYC).", "optB88-vdW single point on a slab in our DFT code, with a search for lower electronic states (108 atoms): 95 s on 16 vCPUs (Intel Xeon).", "RPBE single point on a slab in our DFT code, with a search for lower electronic states (108 atoms): 122 s on 16 vCPUs (Intel Xeon).", "searches for saddles and their ends with a learned potential, and not DFT (116 atoms): 43 s on one shared H100.", "rev-vdW-DF2 single point on a slab in our DFT code, with a search for lower electronic states (116 atoms): 1,155 s on 32 vCPUs (Intel Xeon).", "r²SCAN+rVV10 single point on a slab in our DFT code, with a search for lower electronic states (116 atoms): 4,537 s on 32 vCPUs (Intel Xeon).", "optB88-vdW single point on a slab in our DFT code, with a search for lower electronic states (116 atoms): 404 s on 32 vCPUs (AMD EPYC).", "RPBE single point on a slab in our DFT code, with a search for lower electronic states (116 atoms): 367 s on 32 vCPUs (Intel Xeon).", "rev-vdW-DF2 force constants of an adsorbate by finite differences in our DFT code, 2 runs (116 atoms): 825 to 1,749 s each on 16 vCPUs (AMD EPYC, Intel Xeon)."]}